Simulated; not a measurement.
{"formula": "Ni2Rh3O8", "space_group": "C2/m", "property": "electric field gradients and quadrupole couplings", "method": {"name": "r²SCAN+U (U = 2.4 eV on Ni)", "program": "our DFT code", "known_error": "In our tests on 74 crystals, none a known magnet or with a U, 83 quadrupole couplings lay typically 10% from the measured ones, but small ones can be far off, and in four salts with nearly degenerate d orbitals Fe's Mössbauer splittings were mostly 1.6 to 3 times too large."}, "notes": ["The gradients are for atoms at rest. Vzz is the tensor's principal value of largest size. A coupling is the size of eQVzz/h, for the isotope's tabulated quadrupole moment Q (Stone, IAEA, INDC(NDS)-0833, 2021). A site's number counts its element's sites in the structure's order.", "The gradient at Ni is less sure than the known error says. In our repeats of gradients over 0.3 × 10²¹ V/m² that passed our other checks, our DFT code's and VASP's sizes differed by over a quarter at 17 of 48 sites of Ni and 12 of 44 of Ir, against 4% of all others.", "The gradients are those of the magnetic state, whose order, uneven filling of the orbitals or slight distortion can give a site a gradient or an asymmetry that the structure's symmetry forbids. Where it makes a site's atoms differ, the largest is given. An NQR line leaves out the hyperfine field of that order, which would split it.", "The remaining notes are on the crystal's structure and ground state.", "r²SCAN+U can choose the wrong magnetic order, or give one to a crystal that really has none."], "caution": "Some of these results are doubtful; see the notes after them.", "structure": {"cell": {"a": 9.359, "b": 5.921, "c": 5.149, "beta": 98.04}, "sites": [["Ni", "4i", 0.2885, 0, 0.9406], ["Rh", "2a", 0, 0, 0], ["Rh", "4h", 0, 0.2555, 0.5], ["O", "4i", 0.1051, 0, 0.3626], ["O", "4i", 0.3945, 0, 0.6389], ["O", "8j", 0.1258, 0.2322, 0.8489]], "relaxed_in": "r²SCAN+U (U = 2.4 eV on Ni)", "starting_structure": "a calculated one from the Alexandria database"}, "values": {"sites": {"Ni": {"Vzz_1e21_V_per_m2": 3.7, "asymmetry": 0.05, "isotope": "61Ni", "quadrupole_coupling_size_MHz": 14.5, "highest_NQR_line_MHz": 7.25}, "Rh1": {"Vzz_1e21_V_per_m2": 3.5, "asymmetry": 0.86}, "Rh2": {"Vzz_1e21_V_per_m2": 9.34, "asymmetry": 0.49}, "O1": {"Vzz_1e21_V_per_m2": -2.96, "asymmetry": 0.01, "Vzz_axis": "at 54° to its shortest bond (to Rh)", "isotope": "17O", "quadrupole_coupling_size_MHz": 1.83, "highest_NQR_line_MHz": 0.55}, "O2": {"Vzz_1e21_V_per_m2": -2.56, "asymmetry": 0.09, "Vzz_axis": "at 85° to its shortest bond (to Rh)", "isotope": "17O", "quadrupole_coupling_size_MHz": 1.59, "highest_NQR_line_MHz": 0.475}, "O3": {"Vzz_1e21_V_per_m2": -5.68, "asymmetry": 0.26, "Vzz_axis": "at 90° to its shortest bond (to Rh)", "isotope": "17O", "quadrupole_coupling_size_MHz": 3.51, "highest_NQR_line_MHz": 1.04}}}, "ground_state": {"method": "r²SCAN+U", "program": "our DFT code", "energy_above_hull_meV_per_atom": 124, "magnetic_order": "antiferromagnetic", "kind_of_order_is_decided_in_this_method": false}, "notes_on_the_results": {"notes": ["By Löwdin's projections, O1's p orbital along the axis of Vzz holds 1.66 electrons, and the two across it 1.59 each on average; O2's p orbital along the axis of Vzz holds 1.63 electrons, and the two across it 1.60 each on average; O3's p orbital along the axis of Vzz holds 1.77 electrons, and the two across it 1.62 each on average. These counts move charge from anions to cations, so they compare only between sites with like neighbours, and to about 0.03 electron. In our tests an imbalance of under 0.2 electron followed the gradient poorly.", "At Ni, Rh1 and Rh2, a coarser mesh of k-points may change the gradient by up to a quarter, or by 0.04 × 10²¹ V/m² where it is small.", "Where the asymmetry is near 1, Vzz's sign and axis say little.", "The remaining notes are on the crystal's structure and ground state.", "The magnetic order is undecided, since the lowest states are too close to rank with confidence.", "The electrons with a U may settle in several states, and this is the lowest that a search found in this cell.", "The crystal comes out as a metal with its U, which suits insulators: a U favours moments, and an order of charges or orbitals that would open a gap can be missed.", "The ground state leaves out spin–orbit coupling, which is strong on Rh, and can change or remove the moments, and with them the order and any gap."]}, "run_times": {"this_property": ["Our DFT code, r²SCAN+U single point with electric field gradients, 2 runs (26 atoms, spin-polarised): 72 s (200 k-points) and 2.6 min (384 k-points) on 16 vCPUs (AMD EPYC).", "Our DFT code, r²SCAN+U single point (26 atoms, 360 k-points, spin-polarised): 2.2 min on 16 vCPUs (AMD EPYC).", "Together these used 96 vCPU-minutes."]}}